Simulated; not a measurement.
{"formula": "CaZn5", "space_group": "Pnma", "property": "relaxed structure and formation energy", "method": {"name": "r²SCAN", "program": "dft", "known_error": "On alloys and other crystals with few anions or none in our tests, it missed measured formation enthalpies by 0.05 eV per atom and volumes by 1.5% on average. Its competing phases and elements may have used any of our builds. Put on one zero, their energies agreed within 0.13 meV per atom in nine of ten, but about one magnetic run in fifty ended in another state."}, "notes": ["A learned potential took the relaxation's first steps, and DFT finished it. No distortion of lower symmetry was looked for, except any that an order of spins or orbitals brings, so the crystal may be unstable against one.", "The hull is built from a list of measured and predicted phases of these elements, in the same method. Most of those were relaxed by a learned potential and then loosely by DFT, which in a few left the potential's cell as it was.", "The states at the Fermi level are averaged over about 0.1 eV.", "A label such as Zn1 counts that element's sites, in the structure's order.", "The formation energy is relative to fcc Ca and hcp Zn."], "structure": {"cell": {"a": 12.825, "b": 5.112, "c": 6.496}, "sites": [["Ca", "4c", 0.0913, 0.25, 0.1612], ["Zn", "4c", 0.2804, 0.25, 0.8637], ["Zn", "4c", 0.2975, 0.25, 0.4804], ["Zn", "4c", 0.4746, 0.25, 0.9036], ["Zn", "8d", 0.1389, 0.4994, 0.6717]], "relaxed_in": "r²SCAN", "before_relaxation": {"source": "a guess, made by putting other elements into another crystal's structure, and relaxing or resizing it with learned potentials", "space_group": "Pnma", "cell": {"a": 12.799, "b": 5.082, "c": 6.539}, "sites": [["Ca", "4c", 0.0866, 0.25, 0.1474], ["Zn", "4c", 0.282, 0.25, 0.8578], ["Zn", "4c", 0.2976, 0.25, 0.4768], ["Zn", "4c", 0.4754, 0.25, 0.9004], ["Zn", "8d", 0.1406, 0.5002, 0.6669]]}}, "values": {"formation_energy_eV_per_atom": -0.248, "energy_above_hull_meV_per_atom": 16, "cohesive_energy_eV_per_atom": 1.82, "band_gap_eV": 0.0, "states_at_fermi_level_per_eV_per_atom": 0.36, "unenhanced_sommerfeld_coefficient_mJ_per_K2_per_mol_of_atoms": 0.86, "density_g_per_cm3": 5.72, "volume_Å3_per_atom": 17.75, "magnetic_order": "none", "dimensions_of_bonding": 3, "is_polar": false, "nearest_neighbours_Å": {"Zn–Zn": 2.5, "Ca–Zn": 3.1}, "neighbours": {"Ca": "19 Zn at 3.10 to 3.96 Å", "Zn1": "8 Zn at 2.50 to 2.85 Å and 3 Ca (1 at 3.10 and 2 at 3.31 Å)", "Zn2": "7 Zn at 2.50 to 2.85 Å and 4 Ca (2 at 3.15, 1 at 3.36 and 1 at 3.88 Å) [1 more Zn at 3.57 Å]", "Zn3": "7 Zn (5 at 2.50 to 2.61 and 2 at 2.92 Å) and 3 Ca (2 at 3.12 and 1 at 3.20 Å)", "Zn4": "8 Zn at 2.51 to 2.70 Å and 2 Ca at 3.40 and 3.48 Å"}, "lowest_mixture_of_other_formulas": [{"formula": "Ca2Zn7", "space_group": "R-3m", "share_of_atoms": 0.628, "formation_energy_eV_per_atom": -0.275, "structure_is_from": "Alexandria"}, {"formula": "Ca4Zn51", "space_group": "R-3", "share_of_atoms": 0.372, "formation_energy_eV_per_atom": -0.196, "structure_is_from": "the Materials Project"}], "energy_above_that_mixture_meV_per_atom": -2}, "measured": ["Measured on CaZn5 (ξ, P6/mmm): formation enthalpy -138.1 kJ/mol.", "Measured on CaZn5 (ξ, P6/mmm): formation enthalpy -138.1 kJ/mol, or -0.2386 eV/atom."], "notes_on_the_results": {"notes": ["The crystal lies 16 meV per atom above another structure of this formula, one from the Materials Project in space group P6/mmm. That structure has a formation energy of −0.263 eV per atom and 17.0 Å³ per atom, and is listed with 6 atoms in its primitive cell. On its own mesh of k-points, that structure's gap is zero in r²SCAN. The Materials Project or the COD lists a sample in that space group.", "No lower state came from starting with parallel spins."]}, "run_times": {"relaxation_and_ground_state": ["The learned potential PET-MAD, first guess at the structure, which DFT may not use (24 atoms): 13 s on 4 vCPUs (AMD EPYC).", "r²SCAN single point, 2 runs (24 atoms): 28 s (80 k-points, light settings) and 55 s (24 k-points, spin-polarised) on 4 vCPUs (Intel Xeon).", "r²SCAN single point, 3 runs (24 atoms): from 10 s (210 k-points) to 25 s (80 k-points, spin-polarised, light settings) on 16 vCPUs, summing to 58 s.", "r²SCAN relaxation, 2 runs (24 atoms): 38 s (210 k-points, 4 steps) and 42 s (80 k-points, 5 steps) on 16 vCPUs (Intel Xeon).", "r²SCAN single point with band energies (24 atoms, 96 k-points, bands at 127 k-points): 49 s on 16 vCPUs (Intel Xeon).", "Together these used 56 vCPU-minutes."]}}